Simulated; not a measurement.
{"formula": "Ba4Hf3S10", "space_group": "I4/mmm", "property": "effective masses", "method": {"name": "r²SCAN+rVV10 without spin–orbit coupling or phonons, as the bare bands' conductivity masses, averaged over each edge's carriers at 300 K", "program": "The DFT code and BoltzTraP2 26.3.1", "known_error": "In our tests against HSE06 with spin–orbit coupling, r²SCAN's mean masses were 8% off for the electrons of 12 semiconductors and 13% off for the holes of nine, which were mostly too light."}, "notes": ["A carrier's mass is the harmonic mean over directions.", "The distance to the next band is the least at one k-point, among the states within 0.1 eV of the edge.", "Values are capped at 50 mₑ. A heavier mass is only rough, and the interpolation's noise can make it far too light.", "Coordinates of k are in the reciprocal axes of the conventional cell."], "caution": "The crystal's structure or ground state is in some doubt; see the notes after the results.", "values": {"electron_mass_mₑ": 0.29, "electron_masses_by_direction_mₑ": {"in the ab plane": 0.19, "along c": "over 50"}, "electron_density_of_states_mass_mₑ": 0.71, "effective_density_of_conduction_states_at_300_K_per_cm3": 1.5e+19, "conduction_bottom_at": "Γ", "distance_to_the_next_conduction_band_eV": 0.01, "hole_mass_mₑ": 1.7, "hole_masses_by_direction_mₑ": {"in the ab plane": 1.5, "along c": 2.2}, "hole_density_of_states_mass_mₑ": 2.8, "effective_density_of_valence_states_at_300_K_per_cm3": 1.2e+20, "valence_top_at": "zone-boundary point k = (0.5, 0.5, 0)", "distance_to_the_next_valence_band_eV": 0.0}, "structure": {"cell": {"a": 4.962, "c": 35.461}, "sites": [["Ba", "4e", 0, 0, 0.2999], ["Ba", "4e", 0, 0, 0.4322], ["Hf", "2a", 0, 0, 0], ["Hf", "4e", 0, 0, 0.1425], ["S", "4c", 0, 0.5, 0], ["S", "4e", 0, 0, 0.0703], ["S", "4e", 0, 0, 0.2125], ["S", "8g", 0, 0.5, 0.1388]], "relaxed_in": "r²SCAN+rVV10", "starting_structure": "a calculated one from the Materials Project"}, "ground_state": {"method": "r²SCAN+rVV10", "program": "dft", "energy_above_hull_meV_per_atom": 10, "magnetic_order": "none"}, "notes_on_the_results": {"notes": ["Electrons, whose edge lies at Γ: 0.19 mₑ in the ab plane and 180 along c, with a harmonic mean of 0.29. Their density-of-states mass, with all bands and valleys, is 0.71 mₑ. At the edge's own wavevector, the next band lies 0.03 eV higher. Among the states within 0.1 eV of the edge, that vertical distance falls to about 0.01 eV.", "The remaining notes are on the crystal's structure and ground state.", "At its size, the gap in r²SCAN+rVV10 is typically 20 to 40% too narrow, by our tests, and can be under half the real one."]}, "run_times": {"this_property": ["r²SCAN+rVV10 single point with band energies, 6 runs (17 atoms, 49 k-points): from 11 s (bands at 22 k-points) to 52 s (bands at 320 k-points) on 16 vCPUs (AMD EPYC), summing to 3.6 min.", "BoltzTraP2, band interpolation and Boltzmann transport (17 atoms, 9 bands, 515 irreducible k-points): 9 s on 4 vCPUs (AMD EPYC).", "Together these used 58 vCPU-minutes."]}}